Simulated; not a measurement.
{"material": "amorphous Mg₀.₆Sr₀.₄O₀.₆₁N₀.₂₆ on GaN", "family": "amorphous insulators on GaN and silicon carbide", "design": {"channel": "GaN", "host": "Mg", "guest": "Sr", "share": 0.4, "nitrogen": 0.3}, "what": "one periodic stack of amorphous Mg₀.₆Sr₀.₄O₀.₆₁N₀.₂₆ and GaN(0001), with two interfaces", "formula": "Ga120Mg41Sr27H18N140O47", "method": "Quenched from the melt with the learned potential PET-MAD, and partly relaxed in r²SCAN with the channel's inner planes held. The barriers use this stack's line-up, HSE06 edges for the channel, and dielectric-dependent PBE0 edges for the vibrating glass. The channel is two mirrored halves, whose backs are capped with hydrogen and face each other across a gap.", "check_against_measurements": {"summary": "Barriers for holes were compared with 18 photoemission values from three groups, mostly of simple oxides on GaN. A change of insulator within one group's values was 0.63 eV off, against 1.03 eV for predicting no change, but among the metal oxides alone it was hardly better than predicting no change. Barriers for electrons failed the same check (1.6 eV off, no better than no change), and oxynitrides, the interface's own dipole and the other properties are unchecked.", "properties": {"barrier for holes": {"bar": "missed, with an error in a change of 0.63 eV, where 0.5 was allowed and predicting no change gives 1.03", "least_change_taken_as_resolved": "0.65 eV"}}, "failed": {"barrier for electrons": "an error in a change of 1.63 eV, against a bar of 0.50 and 1.60 for predicting no change"}}, "known_limit": "Against 12 measured cases on GaN and SiC, ten of this method's conduction edges were within about 0.8 eV, as often high as low. MgO's was about 3 eV too low, and that of an oxide of Al and Ti 1.5 eV too high. So a change in the barrier for electrons between insulators was no better than predicting none.", "caveats": ["By our own rule, a cell is partly crystallised if its cations' strongest Bragg peak is over half a perfect crystal's. Glassy ones have 0.15 to 0.4 of it, and some lie between.", "The hybrid's gaps of these glasses can miss those of real films by about 2 eV either way. Silica's is 9.9 eV against a measured 8.9 (Afanas'ev and Stesmans, 2000), and MgO's barriers on GaN are 2.3 eV for holes and 0.1 for electrons, against a measured 1.2 and 2.8 (Supardan and colleagues, 2019)."], "why_null": "On GaN, this method put the conduction edge about 3 eV too low for MgO, and 1.5 eV too high for an oxide of Al and Ti, so it gives no barrier for electrons for insulators like those.", "against_photoemission": "This very pair wasn't compared. In the check's MgO on GaN, the insulator's conduction edge over the channel's valence edge is 2.91 eV below one group's measured value, and the barrier for holes is 1.12 eV above one group's measured value. Nitrogen moves the valence edge, and this design may miss by another amount.", "quench_ps": 13.8, "partly_crystallised": false, "strongest_bragg_peak_of_the_cations": 0.262, "barriers_ev": {"electrons": null, "holes": -0.964}, "r2scan_gap_at_one_k_point_ev": 0.948, "largest_force_left_ev_angstrom": 0.126, "structure_from_learned_potential": {"lattice_angstrom": [[9.567, 5.524, 0.0], [-9.567, 5.524, 0.0], [0.0, 0.0, 51.63]], "sites_fractional": [["Ga", 0.9957, 0.4995, 0.5478], ["Ga", 0.1732, 0.8261, 0.5399], ["Ga", 0.0023, 0.0001, 0.5342], ["Ga", 0.1659, 0.3405, 0.5483], ["Ga", 0.3332, 0.6672, 0.5354], ["Ga", 0.3334, 0.1724, 0.5466], ["Ga", 0.5024, 0.5016, 0.5434], ["Ga", 0.6669, 0.8312, 0.5463], ["Ga", 0.4983, 0.004, 0.5458], ["Ga", 0.6696, 0.3385, 0.5444], ["Ga", 0.8399, 0.6746, 0.544], ["Ga", 0.8347, 0.1652, 0.5447], ["N", 0.1606, 0.6546, 0.5285], ["N", 0.3353, 0.0045, 0.5314], ["N", 0.1675, 0.1738, 0.5319], ["N", 0.3324, 0.4983, 0.5306], ["N", 0.5018, 0.8381, 0.532], ["N", 0.4998, 0.3327, 0.5312], ["N", 0.6704, 0.6706, 0.5314], ["N", 0.8315, 0.9968, 0.5308], ["N", 0.6672, 0.166, 0.5323], ["N", 0.8362, 0.5054, 0.5318], ["N", 0.0084, 0.8353, 0.5292], ["N", 0.9985, 0.3345, 0.5327], ["Ga", 0.1635, 0.6636, 0.4915], ["Ga", 0.335, 0.0023, 0.4936], ["Ga", 0.1707, 0.1714, 0.4931], ["Ga", 0.3329, 0.4971, 0.4927], ["Ga", 0.5027, 0.8367, 0.493], ["Ga", 0.5006, 0.3329, 0.4938], ["Ga", 0.6673, 0.6672, 0.4938], ["Ga", 0.8303, 0.0, 0.4925], ["Ga", 0.6669, 0.1672, 0.4941], ["Ga", 0.8342, 0.5002, 0.494], ["Ga", 0.0001, 0.8309, 0.4915], ["Ga", 0.0005, 0.3345, 0.4948], ["N", 0.0, 0.5, 0.4807], ["N", 0.1667, 0.8333, 0.4807], ["N", 0.0, 0.0, 0.4807], ["N", 0.1667, 0.3333, 0.4807], ["N", 0.3333, 0.6667, 0.4807], ["N", 0.3333, 0.1667, 0.4807], ["N", 0.5, 0.5, 0.4807], ["N", 0.6667, 0.8333, 0.4807], ["N", 0.5, 0.0, 0.4807], ["N", 0.6667, 0.3333, 0.4807], ["N", 0.8333, 0.6667, 0.4807], ["N", 0.8333, 0.1667, 0.4807], ["Ga", 0.0, 0.5, 0.4428], ["Ga", 0.1667, 0.8333, 0.4428], ["Ga", 0.0, 0.0, 0.4428], ["Ga", 0.1667, 0.3333, 0.4428], ["Ga", 0.3333, 0.6667, 0.4428], ["Ga", 0.3333, 0.1667, 0.4428], ["Ga", 0.5, 0.5, 0.4428], ["Ga", 0.6667, 0.8333, 0.4428], ["Ga", 0.5, 0.0, 0.4428], ["Ga", 0.6667, 0.3333, 0.4428], ["Ga", 0.8333, 0.6667, 0.4428], ["Ga", 0.8333, 0.1667, 0.4428], ["N", 0.1667, 0.6667, 0.4304], ["N", 0.3333, 1.0, 0.4304], ["N", 0.1667, 0.1667, 0.4304], ["N", 0.3333, 0.5, 0.4304], ["N", 0.5, 0.8333, 0.4304], ["N", 0.5, 0.3333, 0.4304], ["N", 0.6667, 0.6667, 0.4304], ["N", 0.8333, 1.0, 0.4304], ["N", 0.6667, 0.1667, 0.4304], ["N", 0.8333, 0.5, 0.4304], ["N", 0.0, 0.8333, 0.4304], ["N", 1.0, 0.3333, 0.4304], ["Ga", 0.1667, 0.6667, 0.3925], ["Ga", 0.3333, 1.0, 0.3925], ["Ga", 0.1667, 0.1667, 0.3925], ["Ga", 0.3333, 0.5, 0.3925], ["Ga", 0.5, 0.8333, 0.3925], ["Ga", 0.5, 0.3333, 0.3925], ["Ga", 0.6667, 0.6667, 0.3925], ["Ga", 0.8333, 1.0, 0.3925], ["Ga", 0.6667, 0.1667, 0.3925], ["Ga", 0.8333, 0.5, 0.3925], ["Ga", 0.0, 0.8333, 0.3925], ["Ga", 1.0, 0.3333, 0.3925], ["N", 0.0, 0.5, 0.3801], ["N", 0.1667, 0.8333, 0.3801], ["N", 0.0, 0.0, 0.3801], ["N", 0.1667, 0.3333, 0.3801], ["N", 0.3333, 0.6667, 0.3801], ["N", 0.3333, 0.1667, 0.3801], ["N", 0.5, 0.5, 0.3801], ["N", 0.6667, 0.8333, 0.3801], ["N", 0.5, 0.0, 0.3801], ["N", 0.6667, 0.3333, 0.3801], ["N", 0.8333, 0.6667, 0.3801], ["N", 0.8333, 0.1667, 0.3801], ["Ga", 0.0, 0.5, 0.3422], ["Ga", 0.1667, 0.8333, 0.3422], ["Ga", 0.0, 0.0, 0.3422], ["Ga", 0.1667, 0.3333, 0.3422], ["Ga", 0.3333, 0.6667, 0.3422], ["Ga", 0.3333, 0.1667, 0.3422], ["Ga", 0.5, 0.5, 0.3422], ["Ga", 0.6667, 0.8333, 0.3422], ["Ga", 0.5, 0.0, 0.3422], ["Ga", 0.6667, 0.3333, 0.3422], ["Ga", 0.8333, 0.6667, 0.3422], ["Ga", 0.8333, 0.1667, 0.3422], ["N", 0.1667, 0.6667, 0.3298], ["N", 0.3333, 1.0, 0.3298], ["N", 0.1667, 0.1667, 0.3298], ["N", 0.3333, 0.5, 0.3298], ["N", 0.5, 0.8333, 0.3298], ["N", 0.5, 0.3333, 0.3298], ["N", 0.6667, 0.6667, 0.3298], ["N", 0.8333, 1.0, 0.3298], ["N", 0.6667, 0.1667, 0.3298], ["N", 0.8333, 0.5, 0.3298], ["N", 0.0, 0.8333, 0.3298], ["N", 1.0, 0.3333, 0.3298], ["H", 0.3333, 1.0, 0.3101], ["H", 0.1667, 0.1667, 0.3101], ["H", 0.3333, 0.5, 0.3101], ["H", 0.5, 0.8333, 0.3101], ["H", 0.6667, 0.6667, 0.3101], ["H", 0.6667, 0.1667, 0.3101], ["H", 0.8333, 0.5, 0.3101], ["H", 0.0, 0.8333, 0.3101], ["H", 1.0, 0.3333, 0.3101], ["Ga", 0.9984, 0.4964, 0.0069], ["Ga", 0.1699, 0.8331, 0.9959], ["Ga", 0.9917, 0.9939, 0.9988], ["Ga", 0.1615, 0.3357, 0.9971], ["Ga", 0.3316, 0.6624, 0.0086], ["Ga", 0.3226, 0.1619, 0.9952], ["Ga", 0.5001, 0.5062, 0.9973], ["Ga", 0.6691, 0.831, 0.006], ["Ga", 0.4961, 0.9981, 0.9972], ["Ga", 0.6583, 0.3312, 0.0069], ["Ga", 0.8372, 0.664, 0.9942], ["Ga", 0.827, 0.1691, 0.9993], ["N", 0.1646, 0.6653, 0.013], ["N", 0.3336, 0.0006, 0.0111], ["N", 0.1607, 0.1665, 0.0114], ["N", 0.3303, 0.4955, 0.0137], ["N", 0.4998, 0.833, 0.0122], ["N", 0.4926, 0.3338, 0.0114], ["N", 0.6719, 0.6655, 0.012], ["N", 0.8277, 0.0038, 0.0132], ["N", 0.6597, 0.1636, 0.0124], ["N", 0.8308, 0.4974, 0.0125], ["N", 0.9993, 0.827, 0.0112], ["N", 0.995, 0.3294, 0.0135], ["Ga", 0.1658, 0.6692, 0.0518], ["Ga", 0.3328, 0.001, 0.0488], ["Ga", 0.1664, 0.1663, 0.0489], ["Ga", 0.3325, 0.4959, 0.0511], ["Ga", 0.5014, 0.8361, 0.0516], ["Ga", 0.4952, 0.3321, 0.0501], ["Ga", 0.6679, 0.6643, 0.0501], ["Ga", 0.8356, 0.002, 0.0509], ["Ga", 0.666, 0.1645, 0.0507], ["Ga", 0.8328, 0.5019, 0.0514], ["Ga", 0.0001, 0.8326, 0.0487], ["Ga", 0.0005, 0.3308, 0.051], ["N", 0.0, 0.5, 0.0627], ["N", 0.1667, 0.8333, 0.0627], ["N", 0.0, 0.0, 0.0627], ["N", 0.1667, 0.3333, 0.0627], ["N", 0.3333, 0.6667, 0.0627], ["N", 0.3333, 0.1667, 0.0627], ["N", 0.5, 0.5, 0.0627], ["N", 0.6667, 0.8333, 0.0627], ["N", 0.5, 0.0, 0.0627], ["N", 0.6667, 0.3333, 0.0627], ["N", 0.8333, 0.6667, 0.0627], ["N", 0.8333, 0.1667, 0.0627], ["Ga", 0.0, 0.5, 0.1006], ["Ga", 0.1667, 0.8333, 0.1006], ["Ga", 0.0, 0.0, 0.1006], ["Ga", 0.1667, 0.3333, 0.1006], ["Ga", 0.3333, 0.6667, 0.1006], ["Ga", 0.3333, 0.1667, 0.1006], ["Ga", 0.5, 0.5, 0.1006], ["Ga", 0.6667, 0.8333, 0.1006], ["Ga", 0.5, 0.0, 0.1006], ["Ga", 0.6667, 0.3333, 0.1006], ["Ga", 0.8333, 0.6667, 0.1006], ["Ga", 0.8333, 0.1667, 0.1006], ["N", 0.1667, 0.6667, 0.113], ["N", 0.3333, 1.0, 0.113], ["N", 0.1667, 0.1667, 0.113], ["N", 0.3333, 0.5, 0.113], ["N", 0.5, 0.8333, 0.113], ["N", 0.5, 0.3333, 0.113], ["N", 0.6667, 0.6667, 0.113], ["N", 0.8333, 1.0, 0.113], ["N", 0.6667, 0.1667, 0.113], ["N", 0.8333, 0.5, 0.113], ["N", 0.0, 0.8333, 0.113], ["N", 1.0, 0.3333, 0.113], ["Ga", 0.1667, 0.6667, 0.1509], ["Ga", 0.3333, 1.0, 0.1509], ["Ga", 0.1667, 0.1667, 0.1509], ["Ga", 0.3333, 0.5, 0.1509], ["Ga", 0.5, 0.8333, 0.1509], ["Ga", 0.5, 0.3333, 0.1509], ["Ga", 0.6667, 0.6667, 0.1509], ["Ga", 0.8333, 1.0, 0.1509], ["Ga", 0.6667, 0.1667, 0.1509], ["Ga", 0.8333, 0.5, 0.1509], ["Ga", 0.0, 0.8333, 0.1509], ["Ga", 1.0, 0.3333, 0.1509], ["N", 0.0, 0.5, 0.1633], ["N", 0.1667, 0.8333, 0.1633], ["N", 0.0, 0.0, 0.1633], ["N", 0.1667, 0.3333, 0.1633], ["N", 0.3333, 0.6667, 0.1633], ["N", 0.3333, 0.1667, 0.1633], ["N", 0.5, 0.5, 0.1633], ["N", 0.6667, 0.8333, 0.1633], ["N", 0.5, 0.0, 0.1633], ["N", 0.6667, 0.3333, 0.1633], ["N", 0.8333, 0.6667, 0.1633], ["N", 0.8333, 0.1667, 0.1633], ["Ga", 0.0, 0.5, 0.2012], ["Ga", 0.1667, 0.8333, 0.2012], ["Ga", 0.0, 0.0, 0.2012], ["Ga", 0.1667, 0.3333, 0.2012], ["Ga", 0.3333, 0.6667, 0.2012], ["Ga", 0.3333, 0.1667, 0.2012], ["Ga", 0.5, 0.5, 0.2012], ["Ga", 0.6667, 0.8333, 0.2012], ["Ga", 0.5, 0.0, 0.2012], ["Ga", 0.6667, 0.3333, 0.2012], ["Ga", 0.8333, 0.6667, 0.2012], ["Ga", 0.8333, 0.1667, 0.2012], ["N", 0.1667, 0.6667, 0.2136], ["N", 0.3333, 1.0, 0.2136], ["N", 0.1667, 0.1667, 0.2136], ["N", 0.3333, 0.5, 0.2136], ["N", 0.5, 0.8333, 0.2136], ["N", 0.5, 0.3333, 0.2136], ["N", 0.6667, 0.6667, 0.2136], ["N", 0.8333, 1.0, 0.2136], ["N", 0.6667, 0.1667, 0.2136], ["N", 0.8333, 0.5, 0.2136], ["N", 0.0, 0.8333, 0.2136], ["N", 1.0, 0.3333, 0.2136], ["H", 0.3333, 1.0, 0.2334], ["H", 0.1667, 0.1667, 0.2334], ["H", 0.3333, 0.5, 0.2334], ["H", 0.5, 0.8333, 0.2334], ["H", 0.6667, 0.6667, 0.2334], ["H", 0.6667, 0.1667, 0.2334], ["H", 0.8333, 0.5, 0.2334], ["H", 0.0, 0.8333, 0.2334], ["H", 1.0, 0.3333, 0.2334], ["Mg", 0.8522, 0.8087, 0.9411], ["Mg", 0.3485, 0.3561, 0.5963], ["O", 0.0121, 0.8378, 0.9193], ["Sr", 0.4658, 0.1649, 0.6975], ["Sr", 0.251, 0.2253, 0.6617], ["Mg", 0.3276, 0.3463, 0.9514], ["Mg", 0.1556, 0.91, 0.893], ["Mg", 0.6397, 0.5587, 0.9401], ["O", 0.6504, 0.9918, 0.6343], ["Mg", 0.371, 0.0121, 0.9453], ["Mg", 0.98, 0.3157, 0.596], ["O", 0.9286, 0.203, 0.786], ["Mg", 0.5229, 0.2292, 0.8972], ["Mg", 0.9674, 0.2231, 0.659], ["Sr", 0.6947, 0.0108, 0.9329], ["O", 0.4241, 0.3985, 0.6323], ["O", 0.3458, 0.0377, 0.9076], ["O", 0.6651, 0.8428, 0.5813], ["O", 0.6766, 0.3441, 0.5797], ["O", 0.624, 0.4318, 0.9107], ["N", 0.9865, 0.0421, 0.6482], ["Mg", 0.5841, 0.3778, 0.6437], ["Mg", 0.403, 0.5786, 0.8268], ["Mg", 0.2123, 0.5737, 0.5927], ["Mg", 0.0766, 0.8995, 0.6504], ["Sr", 0.0443, 0.0522, 0.5987], ["O", 0.9372, 0.6551, 0.8266], ["O", 0.2683, 0.9996, 0.6675], ["Mg", 0.079, 0.3786, 0.9239], ["O", 0.1539, 0.7713, 0.8692], ["Mg", 0.3632, 0.7277, 0.7923], ["O", 0.8854, 0.7334, 0.5777], ["Mg", 0.676, 0.3499, 0.7669], ["N", 0.2569, 0.5142, 0.7963], ["Sr", 0.0049, 0.0304, 0.7786], ["N", 0.0033, 0.5108, 0.5851], ["Sr", 0.8376, 0.1675, 0.7302], ["Sr", 0.3429, 0.6224, 0.9449], ["Mg", 0.7301, 0.2082, 0.8691], ["N", 0.1535, 0.3608, 0.9614], ["Mg", 0.6612, 0.0017, 0.5955], ["O", 0.2082, 0.7894, 0.573], ["O", 0.2915, 0.8146, 0.7701], ["O", 0.4147, 0.6846, 0.8584], ["O", 0.8415, 0.7779, 0.7728], ["Mg", 0.234, 0.4527, 0.7018], ["Mg", 0.5774, 0.3253, 0.8281], ["O", 0.1067, 0.3776, 0.7341], ["O", 0.8974, 0.3872, 0.8586], ["Sr", 0.9359, 0.4346, 0.8134], ["O", 0.8296, 0.1925, 0.9643], ["Mg", 0.9878, 0.1635, 0.9536], ["N", 0.8741, 0.5058, 0.7514], ["Sr", 0.6795, 0.6522, 0.6032], ["O", 0.6925, 0.7329, 0.655], ["Mg", 0.7637, 0.61, 0.7501], ["O", 0.6862, 0.0191, 0.8548], ["O", 0.84, 0.1442, 0.5802], ["Sr", 0.2672, 0.1612, 0.8353], ["O", 0.3355, 0.9275, 0.717], ["O", 0.5167, 0.192, 0.7475], ["Sr", 0.1707, 0.5573, 0.8749], ["O", 0.1512, 0.3765, 0.668], ["O", 0.1294, 0.9613, 0.8095], ["Mg", 0.0334, 0.712, 0.5931], ["Sr", 0.7234, 0.6602, 0.8136], ["O", 0.1346, 0.8849, 0.6153], ["O", 0.5164, 0.9884, 0.9623], ["N", 0.1733, 0.3609, 0.5849], ["Mg", 0.4299, 0.9846, 0.7501], ["O", 0.6637, 0.1724, 0.9056], ["N", 0.9523, 0.976, 0.9638], ["O", 0.4732, 0.4358, 0.8223], ["Mg", 0.394, 0.4298, 0.7871], ["Sr", 0.1924, 0.1963, 0.9017], ["N", 0.6424, 0.425, 0.6813], ["Sr", 0.6244, 0.7724, 0.7575], ["O", 0.5865, 0.9452, 0.7369], ["Mg", 0.2803, 0.9674, 0.5878], ["Sr", 0.8488, 0.4571, 0.7011], ["Mg", 0.1215, 0.968, 0.9508], ["N", 0.1911, 0.8274, 0.9604], ["Mg", 0.1181, 0.35, 0.7738], ["Mg", 0.7171, 0.1867, 0.6477], ["Sr", 0.6982, 0.0782, 0.8076], ["Mg", 0.4161, 0.2974, 0.747], ["Mg", 0.5166, 0.2023, 0.5961], ["Sr", 0.7808, 0.3627, 0.9372], ["Sr", 0.3949, 0.9234, 0.6362], ["Mg", 0.5501, 0.4952, 0.7049], ["N", 0.513, 0.1972, 0.8575], ["O", 0.6855, 0.6702, 0.7216], ["Sr", 0.8772, 0.5775, 0.8758], ["O", 0.2897, 0.6688, 0.6252], ["N", 0.9908, 0.7234, 0.6778], ["N", 0.2919, 0.6602, 0.6943], ["N", 0.5597, 0.7853, 0.8058], ["Mg", 0.0246, 0.683, 0.9398], ["Sr", 0.8814, 0.863, 0.7006], ["O", 0.4921, 0.0157, 0.5832], ["Mg", 0.1954, 0.8338, 0.6908], ["O", 0.813, 0.2146, 0.683], ["Sr", 0.4265, 0.9475, 0.8703], ["O", 0.6898, 0.3, 0.8026], ["O", 0.9789, 0.0576, 0.7309], ["N", 0.3457, 0.3297, 0.7107], ["Sr", 0.4258, 0.6024, 0.6515], ["Mg", 0.1596, 0.2278, 0.7307], ["Mg", 0.8192, 0.4224, 0.6058], ["N", 0.2765, 0.4544, 0.907], ["N", 0.8277, 0.6202, 0.9588], ["Sr", 0.0893, 0.5512, 0.6522], ["Sr", 0.0517, 0.7596, 0.7846], ["O", 0.6833, 0.7595, 0.9211], ["O", 0.2439, 0.2601, 0.7678], ["O", 0.5556, 0.1942, 0.6335], ["O", 0.7696, 0.5254, 0.6289], ["N", 0.4841, 0.5309, 0.9629], ["O", 0.7165, 0.7369, 0.857], ["O", 0.4942, 0.5076, 0.5778], ["O", 0.0131, 0.5202, 0.9193], ["Sr", 0.5271, 0.5804, 0.8878], ["Sr", 0.8643, 0.946, 0.8823], ["Mg", 0.7741, 0.9248, 0.6452], ["Sr", 0.1461, 0.6134, 0.7396], ["Mg", 0.6049, 0.8223, 0.8447], ["N", 0.3191, 0.1619, 0.5833], ["Mg", 0.0696, 0.8486, 0.842], ["Mg", 0.4427, 0.8338, 0.7106], ["O", 0.5654, 0.4661, 0.7661], ["O", 0.968, 0.1679, 0.9156], ["Mg", 0.7863, 0.6196, 0.6616], ["N", 0.0995, 0.0145, 0.8671], ["N", 0.3103, 0.1552, 0.9585], ["O", 0.899, 0.3162, 0.6306]]}, "structure_after_r2scan": {"lattice_angstrom": [[9.567, 5.524, 0.0], [-9.567, 5.524, 0.0], [0.0, 0.0, 51.63]], "sites_fractional": [["Ga", 0.9959, 0.4998, 0.5479], ["Ga", 0.1735, 0.8256, 0.5401], ["Ga", 0.0029, 0.0004, 0.5348], ["Ga", 0.1672, 0.3417, 0.5482], ["Ga", 0.3339, 0.6675, 0.5358], ["Ga", 0.3337, 0.1723, 0.5468], ["Ga", 0.5037, 0.5018, 0.5434], ["Ga", 0.6677, 0.8321, 0.5461], ["Ga", 0.499, 0.0043, 0.5458], ["Ga", 0.6703, 0.3385, 0.5444], ["Ga", 0.8405, 0.676, 0.5443], ["Ga", 0.8358, 0.1657, 0.5447], ["N", 0.1615, 0.6548, 0.5286], ["N", 0.3357, 0.0041, 0.5314], ["N", 0.1681, 0.1739, 0.532], ["N", 0.3345, 0.4996, 0.5306], ["N", 0.5023, 0.8385, 0.532], ["N", 0.5006, 0.3327, 0.5312], ["N", 0.6714, 0.6713, 0.5314], ["N", 0.8325, 0.9976, 0.5308], ["N", 0.6681, 0.1663, 0.5323], ["N", 0.8364, 0.5063, 0.5319], ["N", 0.0093, 0.8357, 0.5293], ["N", 0.9992, 0.335, 0.5325], ["Ga", 0.1636, 0.6636, 0.4917], ["Ga", 0.3352, 0.0025, 0.4938], ["Ga", 0.1707, 0.1714, 0.4934], ["Ga", 0.333, 0.4973, 0.4929], ["Ga", 0.5027, 0.8368, 0.4932], ["Ga", 0.5006, 0.333, 0.4939], ["Ga", 0.6674, 0.6672, 0.4939], ["Ga", 0.8306, 0.0001, 0.4928], ["Ga", 0.6669, 0.1672, 0.4942], ["Ga", 0.8342, 0.5004, 0.4942], ["Ga", 0.0002, 0.831, 0.4918], ["Ga", 0.0005, 0.3347, 0.4948], ["N", 0.0, 0.5, 0.4807], ["N", 0.1667, 0.8333, 0.4807], ["N", 0.0, 0.0, 0.4807], ["N", 0.1667, 0.3333, 0.4807], ["N", 0.3333, 0.6667, 0.4807], ["N", 0.3333, 0.1667, 0.4807], ["N", 0.5, 0.5, 0.4807], ["N", 0.6667, 0.8333, 0.4807], ["N", 0.5, 0.0, 0.4807], ["N", 0.6667, 0.3333, 0.4807], ["N", 0.8333, 0.6667, 0.4807], ["N", 0.8333, 0.1667, 0.4807], ["Ga", 0.0, 0.5, 0.4428], ["Ga", 0.1667, 0.8333, 0.4428], ["Ga", 0.0, 0.0, 0.4428], ["Ga", 0.1667, 0.3333, 0.4428], ["Ga", 0.3333, 0.6667, 0.4428], ["Ga", 0.3333, 0.1667, 0.4428], ["Ga", 0.5, 0.5, 0.4428], ["Ga", 0.6667, 0.8333, 0.4428], ["Ga", 0.5, 0.0, 0.4428], ["Ga", 0.6667, 0.3333, 0.4428], ["Ga", 0.8333, 0.6667, 0.4428], ["Ga", 0.8333, 0.1667, 0.4428], ["N", 0.1667, 0.6667, 0.4304], ["N", 0.3333, 1.0, 0.4304], ["N", 0.1667, 0.1667, 0.4304], ["N", 0.3333, 0.5, 0.4304], ["N", 0.5, 0.8333, 0.4304], ["N", 0.5, 0.3333, 0.4304], ["N", 0.6667, 0.6667, 0.4304], ["N", 0.8333, 1.0, 0.4304], ["N", 0.6667, 0.1667, 0.4304], ["N", 0.8333, 0.5, 0.4304], ["N", 0.0, 0.8333, 0.4304], ["N", 1.0, 0.3333, 0.4304], ["Ga", 0.1667, 0.6667, 0.3925], ["Ga", 0.3333, 1.0, 0.3925], ["Ga", 0.1667, 0.1667, 0.3925], ["Ga", 0.3333, 0.5, 0.3925], ["Ga", 0.5, 0.8333, 0.3925], ["Ga", 0.5, 0.3333, 0.3925], ["Ga", 0.6667, 0.6667, 0.3925], ["Ga", 0.8333, 1.0, 0.3925], ["Ga", 0.6667, 0.1667, 0.3925], ["Ga", 0.8333, 0.5, 0.3925], ["Ga", 0.0, 0.8333, 0.3925], ["Ga", 1.0, 0.3333, 0.3925], ["N", 0.0, 0.5, 0.3801], ["N", 0.1667, 0.8333, 0.3801], ["N", 0.0, 0.0, 0.3801], ["N", 0.1667, 0.3333, 0.3801], ["N", 0.3333, 0.6667, 0.3801], ["N", 0.3333, 0.1667, 0.3801], ["N", 0.5, 0.5, 0.3801], ["N", 0.6667, 0.8333, 0.3801], ["N", 0.5, 0.0, 0.3801], ["N", 0.6667, 0.3333, 0.3801], ["N", 0.8333, 0.6667, 0.3801], ["N", 0.8333, 0.1667, 0.3801], ["Ga", 0.0, 0.5, 0.3422], ["Ga", 0.1667, 0.8333, 0.3422], ["Ga", 0.0, 0.0, 0.3422], ["Ga", 0.1667, 0.3333, 0.3422], ["Ga", 0.3333, 0.6667, 0.3422], ["Ga", 0.3333, 0.1667, 0.3422], ["Ga", 0.5, 0.5, 0.3422], ["Ga", 0.6667, 0.8333, 0.3422], ["Ga", 0.5, 0.0, 0.3422], ["Ga", 0.6667, 0.3333, 0.3422], ["Ga", 0.8333, 0.6667, 0.3422], ["Ga", 0.8333, 0.1667, 0.3422], ["N", 0.1667, 0.6667, 0.3298], ["N", 0.3333, 1.0, 0.3298], ["N", 0.1667, 0.1667, 0.3298], ["N", 0.3333, 0.5, 0.3298], ["N", 0.5, 0.8333, 0.3298], ["N", 0.5, 0.3333, 0.3298], ["N", 0.6667, 0.6667, 0.3298], ["N", 0.8333, 1.0, 0.3298], ["N", 0.6667, 0.1667, 0.3298], ["N", 0.8333, 0.5, 0.3298], ["N", 0.0, 0.8333, 0.3298], ["N", 1.0, 0.3333, 0.3298], ["H", 0.3333, 1.0, 0.3101], ["H", 0.1667, 0.1667, 0.3101], ["H", 0.3333, 0.5, 0.3101], ["H", 0.5, 0.8333, 0.3101], ["H", 0.6667, 0.6667, 0.3101], ["H", 0.6667, 0.1667, 0.3101], ["H", 0.8333, 0.5, 0.3101], ["H", 0.0, 0.8333, 0.3101], ["H", 1.0, 0.3333, 0.3101], ["Ga", 0.9987, 0.4959, 0.0058], ["Ga", 0.1693, 0.8323, 0.9957], ["Ga", 0.9914, 0.9934, 0.9984], ["Ga", 0.1607, 0.3349, 0.9971], ["Ga", 0.3315, 0.6616, 0.0075], ["Ga", 0.3231, 0.16, 0.9953], ["Ga", 0.4998, 0.5054, 0.9972], ["Ga", 0.6697, 0.8307, 0.0051], ["Ga", 0.4957, 0.9965, 0.9971], ["Ga", 0.6596, 0.3316, 0.0064], ["Ga", 0.8359, 0.6631, 0.994], ["Ga", 0.8266, 0.1682, 0.999], ["N", 0.1647, 0.665, 0.0128], ["N", 0.3336, 0.9992, 0.0112], ["N", 0.1607, 0.1655, 0.0114], ["N", 0.3298, 0.4951, 0.0135], ["N", 0.5, 0.8321, 0.0121], ["N", 0.4932, 0.3328, 0.0114], ["N", 0.6714, 0.665, 0.0119], ["N", 0.8279, 0.0032, 0.013], ["N", 0.6594, 0.1631, 0.0123], ["N", 0.8317, 0.4978, 0.0124], ["N", 0.9987, 0.8268, 0.011], ["N", 0.9944, 0.329, 0.0133], ["Ga", 0.1658, 0.669, 0.0513], ["Ga", 0.3328, 0.0009, 0.0486], ["Ga", 0.1661, 0.1661, 0.0487], ["Ga", 0.3324, 0.4962, 0.0507], ["Ga", 0.5014, 0.8358, 0.0511], ["Ga", 0.4952, 0.332, 0.0497], ["Ga", 0.668, 0.6646, 0.0498], ["Ga", 0.8354, 0.0019, 0.0505], ["Ga", 0.6659, 0.1644, 0.0504], ["Ga", 0.8331, 0.502, 0.051], ["Ga", 0.9999, 0.8324, 0.0484], ["Ga", 0.0004, 0.3311, 0.0507], ["N", 0.0, 0.5, 0.0627], ["N", 0.1667, 0.8333, 0.0627], ["N", 0.0, 0.0, 0.0627], ["N", 0.1667, 0.3333, 0.0627], ["N", 0.3333, 0.6667, 0.0627], ["N", 0.3333, 0.1667, 0.0627], ["N", 0.5, 0.5, 0.0627], ["N", 0.6667, 0.8333, 0.0627], ["N", 0.5, 0.0, 0.0627], ["N", 0.6667, 0.3333, 0.0627], ["N", 0.8333, 0.6667, 0.0627], ["N", 0.8333, 0.1667, 0.0627], ["Ga", 0.0, 0.5, 0.1006], ["Ga", 0.1667, 0.8333, 0.1006], ["Ga", 0.0, 0.0, 0.1006], ["Ga", 0.1667, 0.3333, 0.1006], ["Ga", 0.3333, 0.6667, 0.1006], ["Ga", 0.3333, 0.1667, 0.1006], ["Ga", 0.5, 0.5, 0.1006], ["Ga", 0.6667, 0.8333, 0.1006], ["Ga", 0.5, 0.0, 0.1006], ["Ga", 0.6667, 0.3333, 0.1006], ["Ga", 0.8333, 0.6667, 0.1006], ["Ga", 0.8333, 0.1667, 0.1006], ["N", 0.1667, 0.6667, 0.113], ["N", 0.3333, 1.0, 0.113], ["N", 0.1667, 0.1667, 0.113], ["N", 0.3333, 0.5, 0.113], ["N", 0.5, 0.8333, 0.113], ["N", 0.5, 0.3333, 0.113], ["N", 0.6667, 0.6667, 0.113], ["N", 0.8333, 1.0, 0.113], ["N", 0.6667, 0.1667, 0.113], ["N", 0.8333, 0.5, 0.113], ["N", 0.0, 0.8333, 0.113], ["N", 1.0, 0.3333, 0.113], ["Ga", 0.1667, 0.6667, 0.1509], ["Ga", 0.3333, 1.0, 0.1509], ["Ga", 0.1667, 0.1667, 0.1509], ["Ga", 0.3333, 0.5, 0.1509], ["Ga", 0.5, 0.8333, 0.1509], ["Ga", 0.5, 0.3333, 0.1509], ["Ga", 0.6667, 0.6667, 0.1509], ["Ga", 0.8333, 1.0, 0.1509], ["Ga", 0.6667, 0.1667, 0.1509], ["Ga", 0.8333, 0.5, 0.1509], ["Ga", 0.0, 0.8333, 0.1509], ["Ga", 1.0, 0.3333, 0.1509], ["N", 0.0, 0.5, 0.1633], ["N", 0.1667, 0.8333, 0.1633], ["N", 0.0, 0.0, 0.1633], ["N", 0.1667, 0.3333, 0.1633], ["N", 0.3333, 0.6667, 0.1633], ["N", 0.3333, 0.1667, 0.1633], ["N", 0.5, 0.5, 0.1633], ["N", 0.6667, 0.8333, 0.1633], ["N", 0.5, 0.0, 0.1633], ["N", 0.6667, 0.3333, 0.1633], ["N", 0.8333, 0.6667, 0.1633], ["N", 0.8333, 0.1667, 0.1633], ["Ga", 0.0, 0.5, 0.2012], ["Ga", 0.1667, 0.8333, 0.2012], ["Ga", 0.0, 0.0, 0.2012], ["Ga", 0.1667, 0.3333, 0.2012], ["Ga", 0.3333, 0.6667, 0.2012], ["Ga", 0.3333, 0.1667, 0.2012], ["Ga", 0.5, 0.5, 0.2012], ["Ga", 0.6667, 0.8333, 0.2012], ["Ga", 0.5, 0.0, 0.2012], ["Ga", 0.6667, 0.3333, 0.2012], ["Ga", 0.8333, 0.6667, 0.2012], ["Ga", 0.8333, 0.1667, 0.2012], ["N", 0.1667, 0.6667, 0.2136], ["N", 0.3333, 1.0, 0.2136], ["N", 0.1667, 0.1667, 0.2136], ["N", 0.3333, 0.5, 0.2136], ["N", 0.5, 0.8333, 0.2136], ["N", 0.5, 0.3333, 0.2136], ["N", 0.6667, 0.6667, 0.2136], ["N", 0.8333, 1.0, 0.2136], ["N", 0.6667, 0.1667, 0.2136], ["N", 0.8333, 0.5, 0.2136], ["N", 0.0, 0.8333, 0.2136], ["N", 1.0, 0.3333, 0.2136], ["H", 0.3333, 1.0, 0.2334], ["H", 0.1667, 0.1667, 0.2334], ["H", 0.3333, 0.5, 0.2334], ["H", 0.5, 0.8333, 0.2334], ["H", 0.6667, 0.6667, 0.2334], ["H", 0.6667, 0.1667, 0.2334], ["H", 0.8333, 0.5, 0.2334], ["H", 0.0, 0.8333, 0.2334], ["H", 1.0, 0.3333, 0.2334], ["Mg", 0.8493, 0.8065, 0.9408], ["Mg", 0.35, 0.3576, 0.5963], ["O", 0.0095, 0.8354, 0.919], ["Sr", 0.4722, 0.1692, 0.6978], ["Sr", 0.2566, 0.2277, 0.6621], ["Mg", 0.3257, 0.3424, 0.9523], ["Mg", 0.1539, 0.9109, 0.8927], ["Mg", 0.6366, 0.5562, 0.9398], ["O", 0.6544, 0.9932, 0.6344], ["Mg", 0.3688, 0.0071, 0.9451], ["Mg", 0.9826, 0.3168, 0.5961], ["O", 0.9292, 0.2043, 0.785], ["Mg", 0.5205, 0.2262, 0.8966], ["Mg", 0.9717, 0.2251, 0.6595], ["Sr", 0.6931, 0.009, 0.9322], ["O", 0.4276, 0.4006, 0.6321], ["O", 0.3442, 0.0358, 0.9075], ["O", 0.6653, 0.8442, 0.581], ["O", 0.6778, 0.3411, 0.5795], ["O", 0.6188, 0.428, 0.9104], ["N", 0.9903, 0.0438, 0.6483], ["Mg", 0.5884, 0.3807, 0.6436], ["Mg", 0.4043, 0.5799, 0.8269], ["Mg", 0.2115, 0.5771, 0.5929], ["Mg", 0.0798, 0.9011, 0.6509], ["Sr", 0.042, 0.0468, 0.5995], ["O", 0.9381, 0.6563, 0.8265], ["O", 0.2733, 0.0009, 0.6673], ["Mg", 0.0783, 0.3806, 0.9237], ["O", 0.1531, 0.7718, 0.869], ["Mg", 0.367, 0.7275, 0.7919], ["O", 0.8873, 0.7392, 0.5777], ["Mg", 0.6792, 0.3531, 0.7672], ["N", 0.2588, 0.5145, 0.7966], ["Sr", 0.0082, 0.0321, 0.7788], ["N", 0.0021, 0.5107, 0.585], ["Sr", 0.8407, 0.1682, 0.7308], ["Sr", 0.3456, 0.6225, 0.9438], ["Mg", 0.7269, 0.2083, 0.8686], ["N", 0.1522, 0.3598, 0.9614], ["Mg", 0.6635, 0.0035, 0.5957], ["O", 0.2069, 0.7884, 0.5732], ["O", 0.2955, 0.8139, 0.7696], ["O", 0.4166, 0.6885, 0.8582], ["O", 0.8473, 0.7802, 0.7726], ["Mg", 0.2392, 0.4566, 0.7019], ["Mg", 0.5805, 0.3269, 0.8282], ["O", 0.111, 0.3802, 0.734], ["O", 0.8961, 0.3876, 0.8586], ["Sr", 0.9384, 0.4355, 0.8135], ["O", 0.8271, 0.1915, 0.9641], ["Mg", 0.9859, 0.1637, 0.9534], ["N", 0.8757, 0.5065, 0.7509], ["Sr", 0.6806, 0.6559, 0.6038], ["O", 0.6944, 0.7328, 0.6544], ["Mg", 0.7667, 0.6118, 0.75], ["O", 0.6885, 0.0204, 0.8544], ["O", 0.8428, 0.1449, 0.5801], ["Sr", 0.2692, 0.1619, 0.8343], ["O", 0.3392, 0.9313, 0.717], ["O", 0.52, 0.1948, 0.7476], ["Sr", 0.1716, 0.5585, 0.8742], ["O", 0.1565, 0.3792, 0.6679], ["O", 0.1321, 0.9608, 0.8092], ["Mg", 0.0313, 0.7115, 0.5935], ["Sr", 0.7248, 0.662, 0.8133], ["O", 0.134, 0.8843, 0.6156], ["O", 0.5137, 0.9821, 0.9622], ["N", 0.1773, 0.3669, 0.5846], ["Mg", 0.4333, 0.9869, 0.7501], ["O", 0.6618, 0.17, 0.9054], ["N", 0.9506, 0.975, 0.9634], ["O", 0.4745, 0.4365, 0.8228], ["Mg", 0.3961, 0.4308, 0.7874], ["Sr", 0.1947, 0.2015, 0.901], ["N", 0.6484, 0.4266, 0.681], ["Sr", 0.6306, 0.7772, 0.7576], ["O", 0.59, 0.9476, 0.7368], ["Mg", 0.2806, 0.966, 0.5884], ["Sr", 0.8533, 0.4586, 0.7015], ["Mg", 0.1202, 0.9663, 0.9504], ["N", 0.1891, 0.8255, 0.9602], ["Mg", 0.1211, 0.3519, 0.7736], ["Mg", 0.7213, 0.1887, 0.6478], ["Sr", 0.6987, 0.0803, 0.8073], ["Mg", 0.4212, 0.3023, 0.7469], ["Mg", 0.5168, 0.2027, 0.5962], ["Sr", 0.7757, 0.3595, 0.9366], ["Sr", 0.3991, 0.9248, 0.6369], ["Mg", 0.5557, 0.4977, 0.7042], ["N", 0.5153, 0.1941, 0.857], ["O", 0.6886, 0.6718, 0.7215], ["Sr", 0.8781, 0.58, 0.8756], ["O", 0.2899, 0.6713, 0.6254], ["N", 0.9954, 0.7239, 0.6777], ["N", 0.292, 0.6634, 0.6937], ["N", 0.5629, 0.7856, 0.8053], ["Mg", 0.0221, 0.6812, 0.9397], ["Sr", 0.8865, 0.8643, 0.7014], ["O", 0.4928, 0.0159, 0.5832], ["Mg", 0.201, 0.8336, 0.6906], ["O", 0.8155, 0.2151, 0.6831], ["Sr", 0.4243, 0.9449, 0.8694], ["O", 0.6932, 0.3025, 0.8027], ["O", 0.9839, 0.0595, 0.731], ["N", 0.3506, 0.3343, 0.7105], ["Sr", 0.4249, 0.6023, 0.6519], ["Mg", 0.164, 0.2308, 0.7307], ["Mg", 0.8194, 0.4209, 0.6059], ["N", 0.2755, 0.4596, 0.9065], ["N", 0.8251, 0.6176, 0.9587], ["Sr", 0.0913, 0.5541, 0.6531], ["Sr", 0.055, 0.7592, 0.7848], ["O", 0.6785, 0.7583, 0.9213], ["O", 0.2476, 0.262, 0.7677], ["O", 0.5608, 0.1972, 0.6331], ["O", 0.774, 0.529, 0.6284], ["N", 0.4823, 0.5289, 0.9628], ["O", 0.7189, 0.7395, 0.8568], ["O", 0.4991, 0.5065, 0.5778], ["O", 0.0082, 0.5185, 0.9191], ["Sr", 0.5278, 0.5818, 0.8871], ["Sr", 0.8653, 0.9512, 0.8817], ["Mg", 0.7771, 0.9264, 0.646], ["Sr", 0.1448, 0.6133, 0.7397], ["Mg", 0.6071, 0.8239, 0.8442], ["N", 0.3185, 0.1608, 0.5834], ["Mg", 0.0693, 0.8503, 0.8419], ["Mg", 0.4434, 0.8348, 0.7111], ["O", 0.5689, 0.4694, 0.7666], ["O", 0.9694, 0.1701, 0.9155], ["Mg", 0.791, 0.6213, 0.6615], ["N", 0.1009, 0.0181, 0.8668], ["N", 0.3103, 0.1526, 0.9587], ["O", 0.9034, 0.3177, 0.6307]]}, "definitions": "The barrier for holes is the channel's valence edge less the insulator's, and that for electrons is the insulator's conduction edge less the channel's. By our own rule, the glass's valence edge passes over one filled level for every 20 anions, which in oxides usually puts it 0.2 to 0.7 eV under the highest, and with nitrogen can put it further. Its conduction edge passes over up to as many empty levels that are spread over fewer than ten atoms.", "run_times": ["r²SCAN and HSE06 on the channel's crystal (4 atoms): 11 s on 16 vCPUs (Intel Xeon).", "melt, quench and vibrations of the glass with PET-MAD, 6 runs (121 atoms): 2,590 to 3,122 s each on 4 vCPUs (AMD EPYC).", "r²SCAN relaxation of the glass in the DFT code, 6 runs (121 atoms): 208 to 707 s each on 16 vCPUs (Intel Xeon).", "levels of the glass in the DFT code, once with HSE06 and twice with dielectric-dependent PBE0, 6 runs (121 atoms): 624 to 1,468 s each on 16 vCPUs (Intel Xeon).", "melt and quench of the insulator on the channel with PET-MAD, 10 runs (303 atoms): 765 to 2,216 s each on 16 vCPUs (AMD EPYC, Intel Xeon).", "r²SCAN relaxation of the stack in the DFT code, 10 runs (393 atoms): 577 to 1,870 s each on 16 vCPUs (Intel Xeon)."]}